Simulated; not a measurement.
{"formula": "Ca3EuI8", "space_group": "R-3m", "property": "relaxed structure and formation energy", "method": {"name": "r²SCAN+rVV10", "program": "our DFT code", "known_error": "On layered crystals in our tests, it missed measured formation enthalpies by 0.08 eV per atom and volumes by 1.9% on average. Its competing phases and elements may have used any of our builds. Put on one zero, their energies agreed within 0.13 meV per atom in nine of ten, but about one magnetic run in fifty ended in another state."}, "notes": ["The values with spin–orbit coupling rest on a further run, with no atom moved and the spins started along c. All the others leave it out. In our tests on six compounds, our DFT code and VASP differed by 0.01 eV per atom on average in the coupling's effect on the formation energy.", "The hull is built from a list of measured and predicted phases of these elements, in the same method. Most of those were relaxed by a learned potential and then loosely by DFT, which in a few left the potential's cell as it was.", "A label such as I1 counts that element's sites, in the structure's order.", "r²SCAN can make the volume of a compound of divalent Eu 5% too small.", "With spin–orbit coupling a gap in r²SCAN+rVV10 is usually too narrow, so it needn't be nearer the real one than the gap without.", "r²SCAN+rVV10 can choose the wrong magnetic order, or give one to a crystal that really has none."], "caution": "Some of these results are doubtful; see the notes after them.", "structure": {"cell": {"a": 9.037, "c": 21.021}, "sites": [["Ca", "9d", 0.5, 0, 0.5], ["Eu", "3b", 0, 0, 0.5], ["I", "6c", 0, 0, 0.2504], ["I", "18h", 0.1622, 0.8378, 0.0817]], "relaxed_in": "r²SCAN+rVV10", "before_relaxation": {"source": "a guess, made by putting other elements into another crystal's structure, and relaxing or resizing it with learned potentials", "space_group": "C2/m", "cell": {"a": 15.926, "b": 9.197, "c": 9.345, "beta": 125.34}, "sites": [["Ca", "2a", 0, 0, 0], ["Ca", "4e", 0.25, 0.25, 0], ["Eu", "2b", 0, 0.5, 0], ["I", "4i", 0.2443, 0, 0.2288], ["I", "4i", 0.2497, 0, 0.7681], ["I", "8j", 0.0071, 0.2429, 0.768]]}}, "values": {"formation_energy_eV_per_atom": -1.844, "energy_above_hull_meV_per_atom": 7, "cohesive_energy_eV_per_atom": 3.57, "band_gap_eV": 1.2, "gap_is_direct": true, "least_direct_gap_eV": 1.2, "density_g_per_cm3": 4.31, "volume_Å3_per_atom": 41.3, "magnetic_order": "ferromagnetic", "kind_of_order_is_decided_in_this_method": false, "net_moment_μB_per_formula_unit": 7.0, "formation_energy_with_spin_orbit_eV_per_atom": -1.824, "band_gap_with_spin_orbit_eV": 0.89, "dimensions_of_bonding": 2, "is_polar": false, "nearest_neighbours_Å": {"Ca–I": 3.13, "Eu–I": 3.22}, "neighbours": {"Ca": "6 I (4 at 3.13 and 2 at 3.15 Å) [CaI₆ octahedron]", "Eu": "6 I at 3.22 Å [EuI₆ octahedron]", "I1": "3 Ca at 3.15 Å", "I2": "2 Ca at 3.13 Å and 1 Eu at 3.22 Å"}, "lowest_mixture_of_other_formulas": [{"formula": "CaI2", "space_group": "P-3m1", "share_of_atoms": 0.75, "formation_energy_eV_per_atom": -1.849, "structure_is_from": "the Materials Project"}, {"formula": "EuI2", "space_group": "Pnma", "share_of_atoms": 0.25, "formation_energy_eV_per_atom": -1.856, "structure_is_from": "the Materials Project"}], "energy_above_that_mixture_meV_per_atom": 7}, "notes_on_the_results": {"notes": ["DFT reaches this structure both by itself and after a learned potential has taken the relaxation's first steps. No distortion of lower symmetry was looked for, except any that an order of spins or orbitals brings, so the crystal may be unstable against one.", "The crystal's relaxation began in space group C2/m with 12 atoms in the primitive cell, and ended within 0.03 Å of the higher symmetry of space group R-3m.", "Through its 6 I, Ca shares edges with 4 Ca and 2 Eu. Through its 6 I, Eu shares edges with 6 Ca.", "The strongest bonds, judged by their lengths, form layers, and the shortest contact between those is I–I at 4.27 Å.", "The formation energy is relative to fcc Ca, distorted bcc Eu (antiferromagnetic in r²SCAN+rVV10) and solid I₂.", "No other structure of this formula was found to lie lower.", "The magnetic order is undecided, since the lowest states are too close to rank with confidence. The spins lie 8.7 Å or more apart and hardly couple, so they would be paramagnetic at all but the lowest temperatures.", "The gap depends on the order: in r²SCAN+rVV10 and on the same k-points, another state, with opposed spins and no net moment, has a gap that is 0.06 eV wider.", "The band gap is direct, at Γ. Both edges of the gap belong to the majority spin. r²SCAN puts europium's filled 4f states too high, so the real gap may be much wider than r²SCAN's."]}, "run_times": {"relaxation_and_ground_state": ["The learned potential PET-OMat, first guess at the structure, which DFT may not use (12 atoms): 7 s on 4 vCPUs (AMD EPYC).", "Our DFT code, r²SCAN+rVV10 single point, 4 runs (12 atoms, spin-polarised): from 17 s (3×3×3 k-mesh, light settings) to 40 s (16 k-points) on 4 vCPUs (Intel Xeon), summing to 2.0 min.", "Our DFT code, r²SCAN+rVV10 single point, 9 runs (spin-polarised, light settings): from 13 s (24 atoms, 16 k-points) to 31 s (24 atoms, 24 k-points) on 16 vCPUs, summing to 2.9 min.", "Our DFT code, r²SCAN+rVV10 relaxation, 8 runs (spin-polarised): from 7 s (12 atoms, 3×3×3 k-mesh, 2 steps) to 49 s (24 atoms, 49 k-points, 2 steps) on 16 vCPUs, summing to 3.1 min.", "Our DFT code, r²SCAN+rVV10 single point with band energies, 2 runs (12 atoms, 98 k-points, spin-polarised): 17 s (bands at 14 k-points) and 23 s (bands at 35 k-points) on 16 vCPUs (Intel Xeon).", "Our DFT code, r²SCAN+rVV10 single point with band energies (12 atoms, 16 k-points, bands at 7 k-points, spin-polarised): 31 s on 4 vCPUs (Intel Xeon).", "Our DFT code, r²SCAN+rVV10+SOC single point with band energies, 2 runs (12 atoms, 16 k-points): 25 s (bands at 7 k-points) and 29 s (with a search for the band edges over many further k-points) on 16 vCPUs (Intel Xeon).", "Together these used 2.2 vCPU-hours."]}}